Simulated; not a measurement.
{"formula": "Ba4Fe3Se10", "space_group": "P2_1/c", "property": "a calculation that gave no result", "of": {"calculation": "the electrons' response", "settings": {"functional": "hse06"}}, "method": {"name": "the electrons' response in HSE06, for the crystal as relaxed in r²SCAN+rVV10", "program": "dft"}, "notes": ["The remaining notes are on the crystal's structure and ground state.", "r²SCAN's large moments can open a gap in a chalcogenide or pnictide of Fe, Co or Ni that is really a metal, as FeSe is, though a real gap may also be over twice as wide.", "r²SCAN+rVV10 can choose the wrong magnetic order, or give one to a crystal that really has none."], "structure": {"cell": {"a": 8.833, "b": 8.793, "c": 12.663, "beta": 112.69}, "sites": [["Ba", "4e", 0.0605, 0.1222, 0.3341], ["Ba", "4e", 0.4695, 0.1543, 0.1537], ["Fe", "2a", 0, 0, 0], ["Fe", "4e", 0.223, 0.7117, 0.5262], ["Se", "4e", 0.0641, 0.222, 0.5889], ["Se", "4e", 0.2174, 0.6065, 0.6993], ["Se", "4e", 0.2255, 0.0109, 0.9081], ["Se", "4e", 0.3243, 0.5219, 0.089], ["Se", "4e", 0.4758, 0.2204, 0.4078]], "relaxed_in": "r²SCAN+rVV10", "starting_structure": "a calculated one from the Materials Project"}, "ground_state": {"method": "r²SCAN+rVV10", "program": "dft", "energy_above_hull_meV_per_atom": 0, "magnetic_order": "antiferromagnetic"}, "notes_on_the_results": {"notes": ["This cell's response would need more memory than we allow."]}, "run_times": {"this_calculation": ["HSE06 single point (68 atoms, 6 k-points, spin-polarised): 16 min on 16 vCPUs (Intel Xeon).", "HSE06 DFPT permittivity and Born charges with their ground state, out of memory (68 atoms, 6 k-points, spin-polarised): 4.8 h on 32 vCPUs (Intel Xeon).", "Together these used 157 vCPU-hours."]}}